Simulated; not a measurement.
{"formula": "Ba4Nb2O9", "space_group": "P6_3/m", "property": "point defect", "of": {"defect": "interstitial Nb"}, "method": {"name": "r²SCAN supercell at one k-point, searched from several starting structures in PBEsol, corrected for its size, and set against HSE06's band edges", "program": "VASP 6.6.1, with our DFT code for the band edges and the permittivity, and pydefect 0.10.1 for the correction", "known_error": "This sort of defect wasn't checked systematically, but donors' levels deeper than 0.1 eV were 0.4 eV from measured ones on average, and anion vacancies' 0.6 eV; formation energies were 0.5 eV off for Schottky and Frenkel pairs, nearly all in halides, and a like calculation of neutral oxygen vacancies was 0.8 eV off."}, "notes": ["Charges from +5 to −3 were calculated, in a supercell of 90 atoms whose images lie 10.5 Å apart. There, at one mean-value k-point, away from Γ, VASP relaxed 23 defect structures with PBEsol, and then, with r²SCAN, the best at each charge that the defect held. A relaxation stops, often at its first step in the second functional, once it is predicted to gain under 4 meV more in the first or 8 meV in the second, and that gain is counted. One that runs out of steps may have up to 50 meV left. The size correction (after Kumagai and Oba) uses a static permittivity of 13 to 21 by axis.", "Each charge's spin was chosen in PBEsol, at a k-point that splits degenerate levels, so a higher one may be the true one. Only its likeliest places were calculated, so a lower one may have been missed. Only the nearest neighbours are listed, so longer bonds may be left out.", "The remaining notes are on the crystal's structure and ground state.", "In a wide-gap oxide of Ti, V, Nb, Ta, Mo or W, the gap in r²SCAN is typically 0 to 15% below the measured edge of absorption, by our tests."], "caution": "Some of these results are doubtful; see the notes after them.", "values": {"stable_charges": null, "transition_levels": null, "formation_energy_with_fermi_level_at_valence_band_top_eV": null, "formation_energy_with_fermi_level_in_mid_gap_eV": null}, "structure": {"cell": {"a": 6.089, "c": 16.547}, "sites": [["Ba", "2a", 0, 0, 0.25], ["Ba", "2b", 0, 0, 0], ["Ba", "4f", "1/3", "2/3", 0.1351], ["Nb", "4f", "1/3", "2/3", 0.6591], ["O", "6h", 0.4733, 0.0431, 0.25], ["O", "12i", 0.1101, 0.3553, 0.6088]], "relaxed_in": "r²SCAN", "starting_structure": "a calculated one from the Materials Project"}, "ground_state": {"method": "r²SCAN", "program": "our DFT code", "energy_above_hull_meV_per_atom": 0, "magnetic_order": "none"}, "notes_on_the_results": {"notes": ["The band edges are HSE06's, by our DFT code, 5.2 eV apart. Aligned by the mean electrostatic potential, HSE06's valence-band top lies 0.73 eV below r²SCAN's, and its conduction-band bottom 0.36 eV above r²SCAN's, whose gap is 4.07 eV with the supercell's settings. Unless it is said below, a deep level stays put while those edges move, so its depth changes by that edge's shift.", "The defect's levels aren't settled, since at a charge of +1 a run didn't finish or didn't settle, and at a charge of +5 and −3 the whole cell rearranged. Started from the same rearrangement, the perfect supercell gains nothing that matters in PBEsol, so the rearrangement is the defect's own, and reaches too far for this cell.", "The study goes on without counting those runs of the defect, so none of the numbers below is settled. That leaves no calculated state at a charge of +5, though one there may be stable. It may lie far lower, so any formation energy below may be far too high, and any charge beyond those that were calculated is a guess. As the Fermi level rises through the gap, the defect's charge goes from +4 to +3, then +2, then 0, then −3. (+4/+3) lies 2.12 eV above the valence-band top and 3.03 eV below the conduction-band bottom. (+3/+2) lies 3.18 eV above the valence-band top and 1.97 eV below the conduction-band bottom. (+2/0) lies 3.79 eV above the valence-band top and 1.36 eV below the conduction-band bottom. It takes more than one electron at once, but there the charge +1 lies 0.01 eV higher, so near that a negative U isn't shown. (0/−3) lies 4.35 eV above the valence-band top and 0.80 eV below the conduction-band bottom. It takes more than one electron at once, but there the charge −1 lies 0.05 eV higher and −2 lies 0.03 eV higher, so near that a negative U isn't shown.", "At a charge of +3, it has 4 O at 2.00 Å, and 2 O atoms have moved 0.8 to 0.9 Å towards it. At a charge of +2, with one unpaired electron and 82% of the atoms' spin on one Nb, it has 4 O at 2.05 to 2.09 Å, and 2 O atoms have moved 0.8 Å towards it. At a charge of +4, with one unpaired electron and 78% of the atoms' spin on one Nb, it has 4 O at 1.97 Å, and 2 O atoms have moved 0.8 Å towards it. At a charge of 0, with one unpaired electron and 72% of the atoms' spin on one Nb, it has 4 O at 2.15 to 2.18 Å. At a charge of −3, with two unpaired electrons and 58% of the atoms' spin on one Nb, it has 3 O at 2.02 to 2.08 Å, and one O atom has moved 0.9 Å towards it.", "Formation energy, not settled: 1.99 eV with the Fermi level in mid-gap (−7.87 eV at the valence-band top and 2.62 eV at the conduction-band bottom), under the conditions of growth that favour the defect most, with a chemical potential, counted from the element at 0 K, of −0.57 eV for Nb, in equilibrium with solid Ba₆Nb₂O₁₁ (structure by analogy) and solid BaNbO₃ from the Materials Project. Under the conditions that favour it least, it costs 8.92 eV more. Where the energy is below zero, the defect would form until it had moved the Fermi level.", "At a charge of +4 the defect can capture an electron from the conduction-band bottom, which frees 3.03 eV. Its luminescence isn't settled, since its levels aren't, so these numbers are only for information. The atoms then move, by 2.8 amu^½ Å in mass-weighted distance, and give 0.61 eV to phonons, so the emission peaks at 2.43 eV. Of that relaxation, 0.24 eV is the correction for the cell's size, mostly for the ions' polarisation beyond it. The motion and its forces are only those within the cell. By the forces that set off that motion, the phonons' mean energy is 60 meV, and so the Huang–Rhys factor is 10. That makes the band 0.45 eV wide at half its height in the cold, and 0.49 eV at 300 K. The two states' parabolas cross 2.4 eV up, which is the classical barrier to capture without light. Any error in HSE06's gap passes into these energies.", "At a charge of +5, +3, +1, −1 and −3 at least one starting structure didn't settle, or rearranged the whole cell, and is left out. Where Nb has a partly filled d or f shell, its levels are less sure, since r²SCAN misplaces such a shell.", "These further numbers aren't settled. States at a charge of +5 and −3 aren't counted, since the whole cell rearranged. If they are counted, then by r²SCAN's own states, at +5, +4, +3, +2, +1, 0, −1, −2 and −3, (+5/+3) lies 2.08 eV below the conduction-band bottom, and (0/−3) lies 1.14 eV below the conduction-band bottom. The formation energy in mid-gap is then 1.00 eV, under the conditions of growth that favour the defect most."]}, "run_times": {"this_property": ["Our DFT code, r²SCAN single point (30 atoms, 32 k-points): 15 s on 4 vCPUs (AMD EPYC).", "Our DFT code, HSE06 single point with band energies (30 atoms, 18 k-points, bands at 1 k-point): 1.8 min on 16 vCPUs (AMD EPYC).", "Our DFT code, r²SCAN single point with band energies (30 atoms, 50 k-points, bands at 4 k-points): 17 s on 4 vCPUs (AMD EPYC).", "Our DFT code, r²SCAN DFPT Γ-point phonons, permittivity and Born charges with their ground state (30 atoms, 32 k-points, further k-points of its own for the field's response): 1.8 min on 16 vCPUs (AMD EPYC).", "pydefect, finite-size charge corrections, 30 runs: 2 to 3 s each on 4 vCPUs, summing to 78 s.", "Its runs, timed or not, include those on the perfect crystal, and any on an element, but not those behind its hull of competing phases."]}}